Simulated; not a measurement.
{"formula": "CaPtCuGe2", "space_group": "I-4m2", "property": "Bader charges", "method": {"name": "r²SCAN, with Bader's analysis of the density", "program": "our DFT code", "known_error": "In our tests on over 100 crystals, our DFT code's and VASP's mean charges of an element differed by 0.01 e in the median, and by about 0.3 e at most, in perchlorates, where our DFT code's match a calculation with all the electrons."}, "notes": ["A Bader charge is not an oxidation state: in a salt it's usually smaller, and in an alloy it also counts how the atoms share the space.", "Our own script averages the atoms' charges, and gives any maximum of the density on a bond between two like atoms of a non-metal or metalloid to those atoms.", "Electrons between the atoms, as in an electride, count as an atom's unless the density has a maximum there.", "The values leave out spin–orbit coupling."], "structure": {"cell": {"a": 4.22, "c": 10.183}, "sites": [["Ca", "2a", 0, 0, 0], ["Pt", "2c", 0, 0.5, 0.25], ["Cu", "2d", 0, 0.5, 0.75], ["Ge", "4e", 0, 0, 0.3769]], "relaxed_in": "r²SCAN", "starting_structure": "a calculated one from the Alexandria database"}, "values": {"mean_charges_e": {"Ca": 1.43, "Pt": -1.07, "Cu": -0.02, "Ge": -0.17}, "mean_basin_volumes_Å3": {"Ca": 13.7, "Pt": 23.7, "Cu": 14.7, "Ge": 19.3}}, "ground_state": {"method": "r²SCAN", "program": "our DFT code", "energy_above_hull_meV_per_atom": 27, "magnetic_order": "none"}, "run_times": {"this_property": ["Our DFT code, r²SCAN single point with Bader charges (5 atoms, 972 k-points): 20 s on 4 vCPUs (AMD EPYC)."]}}